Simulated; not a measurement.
{"formula": "ZnBe2S3", "space_group": "Fdd2", "property": "point defect", "of": {"defect": "interstitial S"}, "method": {"name": "HSE06 supercell at one k-point, with the atoms held where r²SCAN left them after a search in PBEsol, and corrected for its size", "program": "VASP 6.6.1, with our DFT code for the band gap and the permittivities, and pydefect 0.10.1 for the correction"}, "notes": ["Charges from +2 to −2 were calculated, in a supercell of 72 atoms whose images lie 10.0 Å apart. There, at one mean-value k-point, away from Γ, VASP relaxed 16 defect structures with PBEsol, and then, with r²SCAN, the best at each charge that the defect held. A relaxation stops, often at its first step in the second functional, once it is predicted to gain under 4 meV more in the first or 8 meV in the second, and that gain is counted. One that runs out of steps may have up to 50 meV left. The size correction (after Kumagai and Oba) uses a static permittivity of 7.7 to 7.8 by axis.", "VASP then ran HSE06 on six of the defect's structures and on the perfect cell, with the atoms held. Those are the states that were stable in r²SCAN or might become so, and the hybrid hasn't tested any other charge. The valence-band top is the perfect cell's highest level, moved by r²SCAN's step from its k-point to the true top, and the gap of 4.1 eV is HSE06's by our DFT code.", "Each charge's spin was chosen at a k-point that splits degenerate levels, and in PBEsol unless another came close there, so a higher one may be the true one. Only its likeliest places were calculated, so a lower one may have been missed. Only the nearest neighbours are listed, so longer bonds may be left out.", "The remaining notes are on the crystal's structure and ground state.", "The gap in r²SCAN is typically 20 to 30% too narrow, by our tests."], "caution": "Some of these results are doubtful; see the notes after them.", "structure": {"cell": {"a": 7.148, "b": 21.424, "c": 10.031}, "sites": [["Zn", "16b", 0.0017, 0.1696, 0], ["Be", "8a", 0, 0, 0.0005], ["Be", "8a", 0, 0, 0.4999], ["Be", "16b", 0.0009, 0.1656, 0.4991], ["S", "16b", 0.0018, 0.2576, 0.1332], ["S", "16b", 0.0161, 0.4212, 0.6233], ["S", "16b", 0.0162, 0.0825, 0.6174]], "relaxed_in": "r²SCAN", "starting_structure": "a calculated one from the Alexandria database"}, "values": {"host_band_gap_eV": 4.1, "stable_charges": [2, 1, 0, -2], "transition_levels": [{"charges": "+2/+1", "above_valence_band_eV": 0.19, "below_conduction_band_eV": 3.91}, {"charges": "+1/0", "above_valence_band_eV": 0.52, "below_conduction_band_eV": 3.58}, {"charges": "0/-2", "above_valence_band_eV": 3.44, "below_conduction_band_eV": 0.66}]}, "ground_state": {"method": "r²SCAN", "program": "our DFT code", "energy_above_hull_meV_per_atom": 19, "magnetic_order": "none"}, "notes_on_the_results": {"notes": ["As the Fermi level rises through the gap, the defect's charge goes from +2 to +1, then 0, then −2. (+2/+1) lies 0.19 eV above the valence-band top and 3.91 eV below the conduction-band bottom. (+1/0) lies 0.52 eV above the valence-band top and 3.58 eV below the conduction-band bottom. (0/−2) lies 3.44 eV above the valence-band top and 0.66 eV below the conduction-band bottom. It takes more than one electron at once (negative U), and there the charge −1 lies 0.49 eV higher.", "Counting from the valence-band top, the study from r²SCAN's energies, in the same gap, has (+2/+1) at 0.19 eV; (+1/0) at 0.68 eV; (0/−2) at 3.46 eV.", "At a charge of −2, it has 2 Be at 1.99 Å and 1 Zn at 2.20 Å, and 2 S atoms have moved 0.6 to 0.8 Å away from it. At a charge of 0, it has 1 Be at 1.97 Å, 1 S at 1.99 Å and 1 Zn at 2.33 Å, and one S atom has moved 0.9 Å away from it. At a charge of +1, with one unpaired electron and 67% of the atoms' spin on two S, it has 1 S at 1.94 Å and 1 Be at 2.03 Å, and one S atom has moved 0.8 Å away from it. At a charge of +2, it has 1 Be at 1.98 Å and 2 S at 2.08 Å, and one Be atom has moved 1.0 Å away from it.", "That near the valence-band top, and at so high a charge, (+2/+1) may not lie in the gap at all, given the error of the correction for the cell's size.", "HSE06 often makes so wide a gap too narrow, by a few tenths of an eV or, in the widest, by over 2 eV, so levels may lie further from one edge or both than is given, and one just inside the true gap may be missed."], "on_the_method": {"known_error": "This sort of defect wasn't checked systematically, but donors' levels deeper than 0.1 eV were 0.3 eV from measured ones on average, and anion vacancies' 0.5 eV."}}, "run_times": {"this_property": ["Our DFT code, r²SCAN single point (24 atoms, 32 k-points): 13 s on 4 vCPUs (Intel Xeon).", "Our DFT code, HSE06 single point with band energies (24 atoms, 15 k-points, bands at 1 k-point): 45 s on 16 vCPUs (AMD EPYC).", "Our DFT code, r²SCAN single point with band energies (24 atoms, 63 k-points, bands at 4 k-points): 18 s on 4 vCPUs (Intel Xeon).", "Our DFT code, r²SCAN DFPT Γ-point phonons, permittivity and Born charges with their ground state (24 atoms, 32 k-points, further k-points of its own for the field's response): 78 s on 16 vCPUs (AMD EPYC).", "pydefect, finite-size charge corrections, 28 runs: 2 to 5 s each on 4 vCPUs (AMD EPYC), summing to 82 s.", "Its runs, timed or not, include those on the perfect crystal, and the semilocal search for the defect's structures."]}}